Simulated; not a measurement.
{"formula": "LiYCr2O8", "space_group": "I-4m2", "property": "electric field gradients and quadrupole couplings", "method": {"name": "r²SCAN", "program": "dft", "known_error": "In our tests on 74 crystals, 83 quadrupole couplings of various elements lay typically 10% from the measured ones, and within 25% four times in five, though small ones can be far off."}, "notes": ["The gradients are for atoms at rest. Vzz is the tensor's principal value of largest size. A coupling is the size of eQVzz/h, for the isotope's tabulated quadrupole moment Q (Stone, IAEA, INDC(NDS)-0833, 2021). A site's number counts its element's sites in the structure's order.", "The remaining notes are on the crystal's structure and ground state.", "The gap in r²SCAN is typically 20 to 30% too narrow, by our tests."], "values": {"sites": {"Li": {"Vzz_1e21_V_per_m2": 0.073, "asymmetry": 0.0, "Vzz_axis": "along c", "isotope": "7Li", "quadrupole_coupling_size_MHz": 0.071, "highest_NQR_line_MHz": 0.035}, "Y": {"Vzz_1e21_V_per_m2": 3.85, "asymmetry": 0.0}, "Cr1": {"Vzz_1e21_V_per_m2": -0.55, "asymmetry": 0.0, "isotope": "53Cr", "quadrupole_coupling_size_MHz": 1.98, "highest_NQR_line_MHz": 0.992}, "Cr2": {"Vzz_1e21_V_per_m2": -2.04, "asymmetry": 0.0, "isotope": "53Cr", "quadrupole_coupling_size_MHz": 7.4, "highest_NQR_line_MHz": 3.7}, "O1": {"Vzz_1e21_V_per_m2": 3.86, "asymmetry": 0.02, "isotope": "17O", "quadrupole_coupling_size_MHz": 2.39, "highest_NQR_line_MHz": 0.716}, "O2": {"Vzz_1e21_V_per_m2": 3.3, "asymmetry": 0.51, "isotope": "17O", "quadrupole_coupling_size_MHz": 2.04, "highest_NQR_line_MHz": 0.586}}}, "structure": {"cell": {"a": 7.042, "c": 6.145}, "sites": [["Li", "2a", 0, 0, 0], ["Y", "2c", 0, 0.5, 0.25], ["Cr", "2b", 0, 0, 0.5], ["Cr", "2d", 0, 0.5, 0.75], ["O", "8i", 0.1863, 0, 0.6584], ["O", "8i", 0.3172, 0, 0.0838]], "relaxed_in": "r²SCAN", "starting_structure": "a calculated one, made by putting other elements into a structure from the Materials Project or the Crystallography Open Database and relaxing it with the learned potential PET-OMat"}, "ground_state": {"method": "r²SCAN", "program": "dft", "energy_above_hull_meV_per_atom": 3, "magnetic_order": "none"}, "run_times": {"this_property": ["r²SCAN single point with electric field gradients (12 atoms, 256 k-points): 22 s on 4 vCPUs (Intel Xeon)."]}}